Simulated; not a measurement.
{"formula": "TiNbO4", "space_group": "C2/m", "property": "infrared spectrum", "method": {"name": "r²SCAN+U (U = 1.4 eV on Ti), from the harmonic vibrations at Γ and the Born charges, with those charges from Berry phases, and with the electronic permittivity in HSE06", "program": "dft", "known_error": "In our tests of r²SCAN on 200 measured infrared and Raman lines of 41 crystals, half of the frequencies were within 1.6% and nine in ten within 7%, soft ones worst, but no intensity was compared with a measurement; none of those tests was on a magnet."}, "notes": ["In our tests HSE06's electronic permittivity was 5% below the measured one in MnO, and 7 to 25% below PBEsol+U's in four oxides.", "By symmetry, the optical modes are 12Ag + 6Bg, seen in Raman spectra alone; and 5Au + 10Bu, seen in infrared spectra alone.", "Only a few kinds of bond are examined in naming a mode's motion, so it may also stretch others.", "The magnetic order has less symmetry than the atoms, and the modes are averaged over its domains, so any splitting that it causes is left out.", "The lines are at their harmonic, transverse frequencies. Stability away from Γ wasn't calculated. Intensities are areas, averaged over directions and for a mole of the formula as it's written. A relative one has the largest as 100, and is null where symmetry forbids the line. Brackets give the direction of the field that is absorbed. Only the main shares of the kinetic energy are given.", "The remaining notes are on the crystal's structure and ground state.", "r²SCAN+U can choose the wrong magnetic order, or give one to a crystal that really has none.", "A U can give moments to a compound with one d electron that really has none, as it does the metal SrVO₃, and VO₂, whose ions really pair."], "structure": {"cell": {"a": 12.516, "b": 3.92, "c": 6.696, "beta": 106.3}, "sites": [["Ti", "4i", 0.202, 0, 0.3055], ["Nb", "4i", 0.1031, 0, 0.7236], ["O", "4i", 0.0536, 0, 0.362], ["O", "4i", 0.1375, 0, 0.0056], ["O", "4i", 0.2524, 0, 0.6403], ["O", "4i", 0.3688, 0, 0.3023]], "relaxed_in": "r²SCAN+U (U = 1.4 eV on Ti)", "starting_structure": "a calculated one from the Alexandria database"}, "values": {"infrared_active_lines": 15, "strongest_line_cm-1": 473, "its_intensity_km_per_mol": 2289, "total_intensity_km_per_mol": 8649, "highest_polar_longitudinal_frequency_cm-1": 897, "lines": [{"frequency_cm-1": 95, "symmetry": "Bg", "relative_intensity": null, "raman_active": true, "kinetic_energy": "Nb 89%"}, {"frequency_cm-1": 133, "symmetry": "Ag", "relative_intensity": null, "raman_active": true, "kinetic_energy": "Nb 61%, O 30%"}, {"frequency_cm-1": 149, "symmetry": "Ag", "relative_intensity": null, "raman_active": true, "kinetic_energy": "Ti 44%, Nb 35%, O 21%"}, {"frequency_cm-1": 153, "symmetry": "Au (∥ b)", "relative_intensity": 15, "raman_active": false, "kinetic_energy": "Nb 49%, Ti 39%"}, {"frequency_cm-1": 186, "symmetry": "Ag", "relative_intensity": null, "raman_active": true, "kinetic_energy": "O 64%, Ti 22%"}, {"frequency_cm-1": 202, "symmetry": "Bg", "relative_intensity": null, "raman_active": true, "kinetic_energy": "O 67%, Ti 31%"}, {"frequency_cm-1": 213, "symmetry": "Bu (⊥ b)", "relative_intensity": 5, "raman_active": false, "kinetic_energy": "O 77%, Ti 15%"}, {"frequency_cm-1": 246, "symmetry": "Bg", "relative_intensity": null, "raman_active": true, "kinetic_energy": "O 91%"}, {"frequency_cm-1": 247, "symmetry": "Au (∥ b)", "relative_intensity": 0, "raman_active": false, "kinetic_energy": "O 98%"}, {"frequency_cm-1": 249, "symmetry": "Bg", "relative_intensity": null, "raman_active": true, "kinetic_energy": "Ti 50%, O 49%"}, {"frequency_cm-1": 250, "symmetry": "Bu (⊥ b)", "relative_intensity": 28, "raman_active": false, "kinetic_energy": "O 78%, Ti 20%"}, {"frequency_cm-1": 274, "symmetry": "Au (∥ b)", "relative_intensity": 16, "raman_active": false, "kinetic_energy": "O 81%, Ti 15%"}, {"frequency_cm-1": 274, "symmetry": "Ag", "relative_intensity": null, "raman_active": true, "kinetic_energy": "O 72%, Ti 19%"}, {"frequency_cm-1": 299, "symmetry": "Bu (⊥ b)", "relative_intensity": 18, "raman_active": false, "kinetic_energy": "O 84%"}, {"frequency_cm-1": 314, "symmetry": "Bu (⊥ b)", "relative_intensity": 1, "raman_active": false, "kinetic_energy": "Ti 45%, O 29%, Nb 25%"}, {"frequency_cm-1": 347, "symmetry": "Ag", "relative_intensity": null, "raman_active": true, "kinetic_energy": "O 57%, Ti 22%, Nb 21%"}, {"frequency_cm-1": 349, "symmetry": "Bu (⊥ b)", "relative_intensity": 39, "raman_active": false, "kinetic_energy": "O 56%, Ti 39%"}, {"frequency_cm-1": 362, "symmetry": "Ag", "relative_intensity": null, "raman_active": true, "kinetic_energy": "O 53%, Ti 41%"}, {"frequency_cm-1": 378, "symmetry": "Ag", "relative_intensity": null, "raman_active": true, "kinetic_energy": "O 60%, Ti 32%"}, {"frequency_cm-1": 390, "symmetry": "Bu (⊥ b)", "relative_intensity": 23, "raman_active": false, "kinetic_energy": "O 62%, Nb 30%"}, {"frequency_cm-1": 423, "symmetry": "Ag", "relative_intensity": null, "raman_active": true, "kinetic_energy": "O 87%"}, {"frequency_cm-1": 434, "symmetry": "Bu (⊥ b)", "relative_intensity": 49, "raman_active": false, "kinetic_energy": "O 67%, Ti 18%"}, {"frequency_cm-1": 451, "symmetry": "Ag", "relative_intensity": null, "raman_active": true, "kinetic_energy": "O 91%"}, {"frequency_cm-1": 465, "symmetry": "Ag", "relative_intensity": null, "raman_active": true, "kinetic_energy": "O 84%", "motion": "stretches Nb–O"}, {"frequency_cm-1": 472, "symmetry": "Bu (⊥ b)", "relative_intensity": 14, "raman_active": false, "kinetic_energy": "O 96%", "motion": "stretches Nb–O"}, {"frequency_cm-1": 473, "symmetry": "Au (∥ b)", "relative_intensity": 100, "raman_active": false, "kinetic_energy": "O 81%, Ti 17%", "motion": "stretches Nb–O"}, {"frequency_cm-1": 486, "symmetry": "Bg", "relative_intensity": null, "raman_active": true, "kinetic_energy": "O 88%", "motion": "stretches Nb–O"}, {"frequency_cm-1": 588, "symmetry": "Au (∥ b)", "relative_intensity": 4, "raman_active": false, "kinetic_energy": "O 96%", "motion": "stretches Nb–O"}, {"frequency_cm-1": 617, "symmetry": "Bg", "relative_intensity": null, "raman_active": true, "kinetic_energy": "O 98%", "motion": "stretches Nb–O"}, {"frequency_cm-1": 663, "symmetry": "Ag", "relative_intensity": null, "raman_active": true, "kinetic_energy": "O 86%", "motion": "stretches Nb–O"}, {"frequency_cm-1": 716, "symmetry": "Bu (⊥ b)", "relative_intensity": 35, "raman_active": false, "kinetic_energy": "O 93%", "motion": "stretches Nb–O"}, {"frequency_cm-1": 795, "symmetry": "Ag", "relative_intensity": null, "raman_active": true, "kinetic_energy": "O 95%", "motion": "stretches Nb–O"}, {"frequency_cm-1": 823, "symmetry": "Bu (⊥ b)", "relative_intensity": 28, "raman_active": false, "kinetic_energy": "O 95%", "motion": "stretches Nb–O"}]}, "ground_state": {"method": "r²SCAN+U", "program": "dft", "energy_above_hull_meV_per_atom": 0, "magnetic_order": "antiferromagnetic"}, "notes_on_the_results": {"notes": ["The Born charges, as means over directions and each element's atoms, are 4.00 for Ti, 6.41 for Nb and −2.60 for O. A line's dipole needn't follow from the mean Born charges, since their principal values run from 3.22 to 4.98 for Ti and from −5.12 to −0.87 for O."]}, "run_times": {"this_property": ["r²SCAN+U finite-difference Γ-point phonons with their ground state (24 atoms, 80 k-points, spin-polarised): 36 min on 16 vCPUs (Intel Xeon).", "r²SCAN+U single point with Berry-phase polarisation, 37 runs (24 atoms, 180 k-points, spin-polarised): 58 s to 3.8 min each on 16 vCPUs, summing to 78 min.", "HSE06 single point (24 atoms, 36 k-points, spin-polarised): 8.0 min on 16 vCPUs (AMD EPYC).", "HSE06 DFPT permittivity and Born charges with their ground state (24 atoms, 36 k-points, further k-points of its own for the field's response, spin-polarised): 16 min on 32 vCPUs (Intel Xeon).", "Together these used 41 vCPU-hours."]}}